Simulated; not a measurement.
{"formula": "Fe3O2F2", "space_group": "Pmma", "property": "infrared spectrum", "method": {"name": "r²SCAN+U (U = 2.5 eV on Fe), from the harmonic vibrations at Γ and the Born charges, with those charges from Berry phases, and with the electronic permittivity in HSE06", "program": "dft", "known_error": "In our tests of r²SCAN on 200 measured infrared and Raman lines of 41 crystals, half of the frequencies were within 1.6% and nine in ten within 7%, soft ones worst, but no intensity was compared with a measurement; none of those tests was on a magnet."}, "notes": ["In our tests HSE06's electronic permittivity was 5% below the measured one in MnO, and 7 to 25% below PBEsol+U's in four oxides.", "Only a few kinds of bond are examined in naming a mode's motion, so it may also stretch others.", "The magnetic order has less symmetry than the atoms, and the modes are averaged over its domains, so any splitting that it causes is left out.", "The lines are at their harmonic, transverse frequencies, and a negative one is imaginary. Stability away from Γ wasn't calculated. Intensities are areas, averaged over directions and for a mole of the formula as it's written. A relative one has the largest as 100, and is null where symmetry forbids the line. Brackets give the direction of the field that is absorbed. Only the main shares of the kinetic energy are given.", "The remaining notes are on the crystal's structure and ground state.", "In our tests on oxides, the gap in r²SCAN with a U missed measured ones by 0.5 eV on average, and was about as often too wide as too narrow.", "r²SCAN+U can choose the wrong magnetic order, or give one to a crystal that really has none."], "caution": "Some of these results are doubtful; see the notes after them.", "structure": {"cell": {"a": 6.291, "b": 3.193, "c": 8.355}, "sites": [["Fe", "2a", 0, 0, 0], ["Fe", "2e", 0.25, 0, 0.3183], ["Fe", "2f", 0.25, 0.5, 0.7296], ["O", "4i", 0.0349, 0, 0.7683], ["F", "2f", 0.25, 0.5, 0.0172], ["F", "2f", 0.25, 0.5, 0.4783]], "relaxed_in": "r²SCAN+U (U = 2.5 eV on Fe)", "starting_structure": "a calculated one from the Materials Project"}, "values": {"infrared_active_lines": 19, "strongest_line_cm-1": null, "as_calculated_for_the_unstable_structure": {"strongest_line_cm-1": 472, "its_intensity_km_per_mol": 500, "total_intensity_km_per_mol": 2898, "highest_polar_longitudinal_frequency_cm-1": 647, "lines": [{"frequency_cm-1": -394, "symmetry": "Au", "relative_intensity": null, "raman_active": false, "kinetic_energy": "O 100%", "motion": "stretches Fe–O"}, {"frequency_cm-1": -392, "symmetry": "B1g", "relative_intensity": null, "raman_active": true, "kinetic_energy": "O 100%", "motion": "stretches Fe–O"}, {"frequency_cm-1": 60, "symmetry": "B3g", "relative_intensity": null, "raman_active": true, "kinetic_energy": "Fe 77%, F 19%"}, {"frequency_cm-1": 78, "symmetry": "B2u (∥ b)", "relative_intensity": 0, "raman_active": false, "kinetic_energy": "Fe 81%, F 18%"}, {"frequency_cm-1": 87, "symmetry": "B2g", "relative_intensity": null, "raman_active": true, "kinetic_energy": "Fe 81%, O 18%"}, {"frequency_cm-1": 97, "symmetry": "B3u (∥ a)", "relative_intensity": 7, "raman_active": false, "kinetic_energy": "F 72%, Fe 23%"}, {"frequency_cm-1": 111, "symmetry": "B3g", "relative_intensity": null, "raman_active": true, "kinetic_energy": "Fe 78%, O 20%"}, {"frequency_cm-1": 127, "symmetry": "Ag", "relative_intensity": null, "raman_active": true, "kinetic_energy": "Fe 83%, F 15%"}, {"frequency_cm-1": 128, "symmetry": "B3u (∥ a)", "relative_intensity": 0, "raman_active": false, "kinetic_energy": "Fe 79%"}, {"frequency_cm-1": 135, "symmetry": "Au", "relative_intensity": null, "raman_active": false, "kinetic_energy": "Fe 100%"}, {"frequency_cm-1": 137, "symmetry": "B2u (∥ b)", "relative_intensity": 1, "raman_active": false, "kinetic_energy": "Fe 87%"}, {"frequency_cm-1": 144, "symmetry": "B3u (∥ a)", "relative_intensity": 0, "raman_active": false, "kinetic_energy": "Fe 72%, F 20%"}, {"frequency_cm-1": 148, "symmetry": "B2g", "relative_intensity": null, "raman_active": true, "kinetic_energy": "F 93%"}, {"frequency_cm-1": 181, "symmetry": "Ag", "relative_intensity": null, "raman_active": true, "kinetic_energy": "F 88%"}, {"frequency_cm-1": 184, "symmetry": "B1u (∥ c)", "relative_intensity": 14, "raman_active": false, "kinetic_energy": "Fe 58%, F 38%"}, {"frequency_cm-1": 190, "symmetry": "B1u (∥ c)", "relative_intensity": 4, "raman_active": false, "kinetic_energy": "Fe 86%"}, {"frequency_cm-1": 220, "symmetry": "B2g", "relative_intensity": null, "raman_active": true, "kinetic_energy": "F 60%, Fe 29%"}, {"frequency_cm-1": 235, "symmetry": "Ag", "relative_intensity": null, "raman_active": true, "kinetic_energy": "Fe 86%"}, {"frequency_cm-1": 256, "symmetry": "B1u (∥ c)", "relative_intensity": 10, "raman_active": false, "kinetic_energy": "Fe 50%, F 40%"}, {"frequency_cm-1": 256, "symmetry": "B3g", "relative_intensity": null, "raman_active": true, "kinetic_energy": "F 100%"}, {"frequency_cm-1": 256, "symmetry": "B3u (∥ a)", "relative_intensity": 65, "raman_active": false, "kinetic_energy": "F 64%, Fe 32%"}, {"frequency_cm-1": 266, "symmetry": "B2u (∥ b)", "relative_intensity": 86, "raman_active": false, "kinetic_energy": "F 74%, Fe 21%"}, {"frequency_cm-1": 270, "symmetry": "B1u (∥ c)", "relative_intensity": 4, "raman_active": false, "kinetic_energy": "Fe 91%"}, {"frequency_cm-1": 282, "symmetry": "B3u (∥ a)", "relative_intensity": 0, "raman_active": false, "kinetic_energy": "Fe 66%, F 20%"}, {"frequency_cm-1": 298, "symmetry": "B2g", "relative_intensity": null, "raman_active": true, "kinetic_energy": "Fe 59%, F 31%"}, {"frequency_cm-1": 307, "symmetry": "B2u (∥ b)", "relative_intensity": 41, "raman_active": false, "kinetic_energy": "F 76%, Fe 22%"}, {"frequency_cm-1": 308, "symmetry": "B3g", "relative_intensity": null, "raman_active": true, "kinetic_energy": "F 78%, Fe 22%"}, {"frequency_cm-1": 341, "symmetry": "B3g", "relative_intensity": null, "raman_active": true, "kinetic_energy": "O 77%, Fe 23%", "motion": "stretches Fe–O"}, {"frequency_cm-1": 356, "symmetry": "B2u (∥ b)", "relative_intensity": 41, "raman_active": false, "kinetic_energy": "O 69%, Fe 17%", "motion": "stretches Fe–O"}, {"frequency_cm-1": 369, "symmetry": "Ag", "relative_intensity": null, "raman_active": true, "kinetic_energy": "F 83%"}, {"frequency_cm-1": 394, "symmetry": "B1u (∥ c)", "relative_intensity": 91, "raman_active": false, "kinetic_energy": "F 75%, Fe 16%"}, {"frequency_cm-1": 449, "symmetry": "B2g", "relative_intensity": null, "raman_active": true, "kinetic_energy": "O 79%", "motion": "stretches Fe–O"}, {"frequency_cm-1": 472, "symmetry": "B3u (∥ a)", "relative_intensity": 100, "raman_active": false, "kinetic_energy": "O 64%, Fe 36%", "motion": "stretches Fe–O"}, {"frequency_cm-1": 525, "symmetry": "B2g", "relative_intensity": null, "raman_active": true, "kinetic_energy": "O 81%", "motion": "stretches Fe–O"}, {"frequency_cm-1": 527, "symmetry": "B3u (∥ a)", "relative_intensity": 61, "raman_active": false, "kinetic_energy": "O 78%, Fe 22%", "motion": "stretches Fe–O"}, {"frequency_cm-1": 536, "symmetry": "Ag", "relative_intensity": null, "raman_active": true, "kinetic_energy": "O 95%", "motion": "stretches Fe–O"}, {"frequency_cm-1": 563, "symmetry": "B1u (∥ c)", "relative_intensity": 47, "raman_active": false, "kinetic_energy": "O 64%, Fe 28%", "motion": "stretches Fe–O"}, {"frequency_cm-1": 620, "symmetry": "Ag", "relative_intensity": null, "raman_active": true, "kinetic_energy": "O 95%", "motion": "stretches Fe–O"}, {"frequency_cm-1": 626, "symmetry": "B1u (∥ c)", "relative_intensity": 6, "raman_active": false, "kinetic_energy": "O 98%", "motion": "stretches Fe–O"}]}}, "ground_state": {"method": "r²SCAN+U", "program": "dft", "energy_above_hull_meV_per_atom": 57, "magnetic_order": "ferrimagnetic"}, "notes_on_the_results": {"notes": ["By symmetry, the optical modes are 6Ag + B1g + 6B2g + 5B3g, seen in Raman spectra alone; 7B1u + 5B2u + 7B3u, seen in infrared spectra alone; and 2Au, seen in neither.", "The second strongest line, at 394 cm⁻¹, is 91% as strong as the strongest, so a small error could make them change places. No line or strength counts as a value, since the structure is unstable.", "The Born charges, as means over directions and each element's atoms, are 2.23 for Fe, −1.98 for O and −1.37 for F. A line's dipole needn't follow from the mean Born charges, since their principal values run from 1.92 to 2.75 for Fe, from −2.48 to −1.69 for O and from −2.03 to −0.72 for F.", "An imaginary frequency means that in r²SCAN+U the crystal would distort along that vibration. Moving the atoms along the vibration at 394i cm⁻¹ would lower the space group to P222_1.", "The remaining notes are on the crystal's structure and ground state.", "Another structure of this formula, one from the Materials Project in space group P2_1/c, lies 12 meV per atom below the crystal.", "The lowest calculated mixture of competing phases rests on the fitted energy of Fe, with which that metal's compounds are usually off by 0.1 eV for each of its atoms, and seldom by over 0.3. Alloys and other metal-rich compounds of Fe are left out in r²SCAN+U, and one of them might lower the mixture.", "In its magnetic order, a distortion strains the crystal by up to 0.3% and shifts atoms by up to 0.02 Å, which is averaged out in the structure that is given."]}, "run_times": {"this_property": ["r²SCAN+U finite-difference Γ-point phonons with their ground state (14 atoms, 100 k-points, spin-polarised): 26 min on 16 vCPUs (Intel Xeon).", "r²SCAN+U single point with Berry-phase polarisation, 29 runs (14 atoms, 180 k-points, spin-polarised): 23 to 99 s each on 16 vCPUs (Intel Xeon), summing to 24 min.", "HSE06 single point (14 atoms, 30 k-points, spin-polarised): 2.5 min on 16 vCPUs (Intel Xeon).", "HSE06 DFPT permittivity and Born charges with their ground state (14 atoms, 30 k-points, further k-points of its own for the field's response, spin-polarised): 8.4 min on 16 vCPUs (Intel Xeon).", "Together these used 16 vCPU-hours."]}}